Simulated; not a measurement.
{"formula": "KCdBr2F", "space_group": "P2_1/m", "property": "orbital make-up of the electronic states", "method": {"name": "r²SCAN+rVV10, with Löwdin's projections of the states", "program": "our DFT code", "known_error": "In our tests on 61 crystals, our DFT code and VASP agreed within 0.05 eV on a centre and 1 point on a share nine times in ten, but another choice of orbitals often changes a share by 10 to 60% of itself, and typically moves a centre by 0.1 eV, or by 0.3 for an early metal's d and 0.7 for a metal's p."}, "notes": ["Our DFT code projects the states on free atoms' orbitals, made orthogonal by Löwdin's method, and our own script averages over energy, so counts and shares are approximate.", "A shell's centre is the mean energy of the middle 80% of its filled states, over all its element's atoms, and its marks are the means around their 10% and 90% points. Its count includes its share of the bonds, so a formally empty shell has one too.", "What a shell has below the lowest energy that is counted, as in the 2s bands of N, O and F, is left out, so its count can be short.", "In our tests against measurement (in arXiv:1505.05245 and arXiv:2007.11150), r²SCAN put the d states of Zn and Cd 1.6 to 3.2 eV too high.", "Energies are from the valence-band top, and states are counted down to −12 eV, or −17 for K 3p and Cd 4d. A shell may have gaps between its marks, so its centre is a mean and needn't be a level. Weight in a distant band can pull a mark far out, and the centre too.", "The shares of the highest filled and the lowest empty state are means over any states that are degenerate with them. Those within 0.3 eV can differ, since a flatter band nearby can outweigh that state.", "These states are calculated without spin–orbit coupling, which would split Br 4p.", "The remaining notes are on the crystal's structure and ground state.", "The gap of a halide in r²SCAN+rVV10 is typically 25 to 35% too narrow, by our tests."], "caution": "Some of these results are doubtful; see the notes after them.", "values": {"filled_shells": {"K 3p": {"electrons_per_atom": 6.0, "centre_eV": -11.04, "lower_mark_eV": -11.1, "upper_mark_eV": -11.0}, "Cd 4d": {"electrons_per_atom": 10.0, "centre_eV": -6.64, "lower_mark_eV": -6.8, "upper_mark_eV": -6.2}, "Br 4p": {"electrons_per_atom": 5.6, "centre_eV": -1.18, "lower_mark_eV": -2.9, "upper_mark_eV": -0.3}, "F 2p": {"electrons_per_atom": 5.8, "centre_eV": -2.04, "lower_mark_eV": -3.4, "upper_mark_eV": -1.2}}, "shares_within_0.3_eV_of_the_valence_band_top_percent": {"Br 4p": 94, "Cd 4d": 4, "F 2p": 2, "the rest": 1}, "shares_within_0.3_eV_of_the_conduction_band_bottom_percent": {"Br 4p": 13, "F 2p": 2, "the rest": 84}, "shares_of_the_highest_filled_state_percent": {"Br 4p": 95, "Cd 4d": 4}, "shares_of_the_lowest_empty_state_percent": {"Br 4p": 11, "F 2p": 2, "the rest": 87}}, "structure": {"cell": {"a": 7.425, "b": 4.106, "c": 9.752, "beta": 113.71}, "sites": [["K", "2e", 0.24, 0.25, 0.1097], ["Cd", "2e", 0.0517, 0.25, 0.6847], ["Br", "2e", 0.2154, 0.25, 0.4756], ["Br", "2e", 0.7026, 0.25, 0.1545], ["F", "2e", 0.9284, 0.25, 0.85]], "relaxed_in": "r²SCAN+rVV10", "starting_structure": "a calculated one from the Alexandria database"}, "ground_state": {"method": "r²SCAN+rVV10", "program": "our DFT code", "energy_above_hull_meV_per_atom": 34, "magnetic_order": "none"}, "notes_on_the_results": {"notes": ["The highest energy at which K 3p holds most of the states is −10.93 eV, and the next band begins 4.05 eV above that.", "The rest of the states lies in shells that aren't named, such as most elements' outer s, or in no orbital, as between the atoms. At the conduction-band bottom it is so large that the named shells are a poor description. Most metals' empty p shells aren't projected on, so their neighbours' counts and shares take in part of that weight."]}, "run_times": {"this_property": ["Our DFT code, r²SCAN+rVV10 single point with density of states (10 atoms, 72 k-points, 784-point k-mesh for the density of states): 25 s on 16 vCPUs (Intel Xeon)."]}}